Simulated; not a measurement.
{"series": "Selective deposition: each inhibitor on a disordered RuO₂ layer on Ru(0001), with 3.8 OH per nm² (a model of ruthenium's native oxide)", "what_changes": "the inhibitor", "about": "These values are gathered from the members' own records, and the series may have further members that aren't given here. A pair of members is compared in the methods that have both. The methods disagree on it if two put it in opposite orders, each by more than any stated margin, and it's otherwise too close to tell if one is within that margin. Signs are counted likewise. A percentage is null where the mean size is within the margin. Agreement between methods doesn't show that they're right.", "quantities": [{"quantity": "the whole molecule's adsorption energy, in eV", "methods_and_checks": ["Plane-wave PAW DFT on slabs in the DFT code. Learned potentials proposed the structures, r²SCAN+rVV10 converged them, and any other method is a single point on those. Energies have no zero-point terms. The fastest of the searched reactions is taken for each member, by transition-state theory at 250 °C and 10 Pa, so its sort can change along the series. No rate can exceed the gas's collisions with a site. A star marks what is bound to the surface, and an amorphous face is one small patch, whose sites may not be typical. A product can fall back until its by-product leaves, or until a further step uses it up, which is assumed to take a second. An H atom that splits off an arriving molecule on a metal is assumed not to return. This method's transition states missed our check against measurements: r²SCAN+rVV10 put 18 of 19, mostly of small molecules on silicon and metals, lower against the gas than experiments do, and was off by 0.38 eV on average (76% of their mean size, or 3.7 decades in a rate at 250 °C), and rev-vdW-DF2 by 0.30 eV (59%). A second check judged r²SCAN+rVV10's mean errors by pass marks that we fixed beforehand. Its measurements are mostly of small molecules, and its desorptions mostly of weakly bound ones, near 200 K. The 55 free-energy barriers to desorption from metals were 22% off, mostly too high, which passes, but is no better than guessing one value for all (rev-vdW-DF2 was 30% off, mostly too low, and misses). Without Au and Ag r²SCAN+rVV10's error is 32%, which would miss. The 31 on bare oxides and graphite were 18% off, which passes (rev-vdW-DF2 was 29% off, and misses). The 20 prefactors of desorption were 1.5 decades off, mostly too high, which only just passes, but is no better than guessing one value for all. The 16 free-energy barriers to a first reaction on metals were 26% off, mostly too low, which misses (rev-vdW-DF2 was 26% off, mostly too low, and misses). The 14 free-energy barriers to a layer's decomposition on metals were 51% off, mostly too high, which misses, and is no better than guessing one value for all (rev-vdW-DF2 was 50% off, and misses). The worst was four times too high, in a perfect layer that left its fragments no free site, and 3 more layers gave no value. The 10 chances that a precursor reacts at a collision were 4.2 decades off, too high in 8, which misses, and is no better than guessing one value for all (rev-vdW-DF2 was 4.0 decades off, too high in 8, and misses). About half of those references are our estimates from the dose that saturates a face, whereas the calculation is for its best site. The 12 chances that H₂ or CH₄ reacts at a collision with a metal were 1.6 decades off, too high in 12, which passes (rev-vdW-DF2 was 1.0 decades off, too high in 10, and passes). The 43 full layers' densities were 27% off, which misses. On metals the outcome was right for 42 of 43 molecules that react on heating, and 18 of 27 that leave whole, which misses. Another 5 of its slowest cases hadn't ended. No rate was checked for a precursor of Mo, Ru or Hf, on a native oxide, or for any precursor on a layer. These are calculated steps on ideal slabs, and no forecast of whether or where a film grows, even where the methods agree. A rule that we built on such steps called 22 of 50 published cases of selective deposition rightly (44%), where always saying “no selectivity” gets 25."], "members": [{"member": "AcOH [acetic acid]", "rev-vdW-DF2": -1.23, "optB88-vdW": -1.36}, {"member": "BuPO₃H₂ [butylphosphonic acid]", "note": "The search for poses also met a reacted state (BuPO₃H₂ → PC₄H₁₀O₃* + H*) at about -2.7 eV in r²SCAN+rVV10, below the bound molecule and every product on the surface that is given. No path to it is given, so the molecule may be held more firmly than these values and rates suggest.", "r²SCAN+rVV10": -2.25, "rev-vdW-DF2": -1.76, "optB88-vdW": -2.08}, {"member": "BuSH [butanethiol]", "r²SCAN+rVV10": -1.75, "rev-vdW-DF2": -1.49, "optB88-vdW": -1.65}, {"member": "Hacac [acetylacetone (enol)]", "r²SCAN+rVV10": -1.42, "rev-vdW-DF2": -0.98, "optB88-vdW": -1.21}, {"member": "SiMe₂(NMe₂)₂ [bis(dimethylamino)dimethylsilane]", "note": "The face has rearranged under the bound molecule, in that 1 of its Ru–O bonds parted. The binding includes that, and no barrier to it was searched for. In r²SCAN+rVV10 the sizes of the face's moments grow by 4 μB in all under the bound molecule, and the binding includes that change.", "r²SCAN+rVV10": -2.01, "rev-vdW-DF2": -1.44, "optB88-vdW": -1.67}, {"member": "SiMe₃(NMe₂) [(dimethylamino)trimethylsilane]", "note": "The face has rearranged under the bound molecule, in that 1 of its Ru–O bonds parted. The binding includes that, and no barrier to it was searched for. In r²SCAN+rVV10 the sizes of the face's moments grow by 3 μB in all under the bound molecule, and the binding includes that change.", "r²SCAN+rVV10": -1.6, "rev-vdW-DF2": -1.3, "optB88-vdW": -1.5}, {"member": "aniline", "r²SCAN+rVV10": -1.9, "rev-vdW-DF2": -1.52, "optB88-vdW": -1.77}, {"member": "hexyne [3-hexyne]", "r²SCAN+rVV10": -1.39, "rev-vdW-DF2": -1.0, "optB88-vdW": -1.23}, {"member": "pyridine", "note": "The face has rearranged under the bound molecule, in that 1 of its Ru–O bonds parted. The binding includes that, and no barrier to it was searched for.", "r²SCAN+rVV10": -1.71, "rev-vdW-DF2": -1.36, "optB88-vdW": -1.5}]}, {"quantity": "the energy of the fastest reaction's top, from the reactants, in eV", "methods_and_checks": ["Plane-wave PAW DFT on slabs in the DFT code. Learned potentials proposed the structures, r²SCAN+rVV10 converged them, and any other method is a single point on those. Energies have no zero-point terms. The fastest of the searched reactions is taken for each member, by transition-state theory at 250 °C and 10 Pa, so its sort can change along the series. No rate can exceed the gas's collisions with a site. A star marks what is bound to the surface, and an amorphous face is one small patch, whose sites may not be typical. A product can fall back until its by-product leaves, or until a further step uses it up, which is assumed to take a second. An H atom that splits off an arriving molecule on a metal is assumed not to return. This method's transition states missed our check against measurements: r²SCAN+rVV10 put 18 of 19, mostly of small molecules on silicon and metals, lower against the gas than experiments do, and was off by 0.38 eV on average (76% of their mean size, or 3.7 decades in a rate at 250 °C), and rev-vdW-DF2 by 0.30 eV (59%). A second check judged r²SCAN+rVV10's mean errors by pass marks that we fixed beforehand. Its measurements are mostly of small molecules, and its desorptions mostly of weakly bound ones, near 200 K. The 55 free-energy barriers to desorption from metals were 22% off, mostly too high, which passes, but is no better than guessing one value for all (rev-vdW-DF2 was 30% off, mostly too low, and misses). Without Au and Ag r²SCAN+rVV10's error is 32%, which would miss. The 31 on bare oxides and graphite were 18% off, which passes (rev-vdW-DF2 was 29% off, and misses). The 20 prefactors of desorption were 1.5 decades off, mostly too high, which only just passes, but is no better than guessing one value for all. The 16 free-energy barriers to a first reaction on metals were 26% off, mostly too low, which misses (rev-vdW-DF2 was 26% off, mostly too low, and misses). The 14 free-energy barriers to a layer's decomposition on metals were 51% off, mostly too high, which misses, and is no better than guessing one value for all (rev-vdW-DF2 was 50% off, and misses). The worst was four times too high, in a perfect layer that left its fragments no free site, and 3 more layers gave no value. The 10 chances that a precursor reacts at a collision were 4.2 decades off, too high in 8, which misses, and is no better than guessing one value for all (rev-vdW-DF2 was 4.0 decades off, too high in 8, and misses). About half of those references are our estimates from the dose that saturates a face, whereas the calculation is for its best site. The 12 chances that H₂ or CH₄ reacts at a collision with a metal were 1.6 decades off, too high in 12, which passes (rev-vdW-DF2 was 1.0 decades off, too high in 10, and passes). The 43 full layers' densities were 27% off, which misses. On metals the outcome was right for 42 of 43 molecules that react on heating, and 18 of 27 that leave whole, which misses. Another 5 of its slowest cases hadn't ended. No rate was checked for a precursor of Mo, Ru or Hf, on a native oxide, or for any precursor on a layer. These are calculated steps on ideal slabs, and no forecast of whether or where a film grows, even where the methods agree. A rule that we built on such steps called 22 of 50 published cases of selective deposition rightly (44%), where always saying “no selectivity” gets 25."], "members": [{"member": "AcOH [acetic acid]", "note": "OH* + AcOH → OAc* + H₂O. A path with no barrier was found. "}, {"member": "BuPO₃H₂ [butylphosphonic acid]", "note": "OH* + BuPO₃H₂ → O₂P(OH)Bu* + H₂O. In r²SCAN+rVV10 its products lie 0.69 eV above that top, which can matter more to its rate. The search for poses also met a reacted state (BuPO₃H₂ → PC₄H₁₀O₃* + H*) at about -2.7 eV in r²SCAN+rVV10, below the bound molecule and every product on the surface that is given. No path to it is given, so the molecule may be held more firmly than these values and rates suggest.", "r²SCAN+rVV10": -1.73, "rev-vdW-DF2": -1.18, "optB88-vdW": -1.48}, {"member": "BuSH [butanethiol]", "note": "OH* + BuSH → SBu* + H₂O.", "r²SCAN+rVV10": -0.82, "rev-vdW-DF2": -0.63, "optB88-vdW": -0.73}, {"member": "SiMe₂(NMe₂)₂ [bis(dimethylamino)dimethylsilane]", "note": "O–H* + SiMe₂(NMe₂)₂ → O–SiMe₂(NMe₂)* + HNMe₂. The face has rearranged under the bound molecule, in that 1 of its Ru–O bonds parted. The binding includes that, and no barrier to it was searched for. In r²SCAN+rVV10 the sizes of the face's moments grow by 4 μB in all under the bound molecule, and the binding includes that change.", "rev-vdW-DF2": -0.72, "optB88-vdW": -1.09}, {"member": "SiMe₃(NMe₂) [(dimethylamino)trimethylsilane]", "note": "O–H* + SiMe₃(NMe₂) → O–SiMe₃* + HNMe₂. The face has rearranged under the bound molecule, in that 1 of its Ru–O bonds parted. The binding includes that, and no barrier to it was searched for. In r²SCAN+rVV10 the sizes of the face's moments grow by 3 μB in all under the bound molecule, and the binding includes that change.", "r²SCAN+rVV10": -0.66, "rev-vdW-DF2": -0.45, "optB88-vdW": -0.64}, {"member": "aniline", "note": "OH* + aniline → NHPh* + H₂O. The path rises to its products with no saddle."}, {"member": "hexyne [3-hexyne]", "note": "hexyne → C₆H₁₀*, with new covalent bonds. One of its bonds parts where no saddle was located, so its saddle is that of another stage.", "r²SCAN+rVV10": -0.24, "rev-vdW-DF2": -0.23, "optB88-vdW": -0.41}, {"member": "pyridine", "note": "pyridine → C₅H₄N* + H*, by C–H scission. Another path is quicker, but mostly turns back (pyridine → C₅H₄N* + H*, by C–H scission). The face has rearranged under the bound molecule, in that 1 of its Ru–O bonds parted. The binding includes that, and no barrier to it was searched for.", "r²SCAN+rVV10": 0.35, "rev-vdW-DF2": 0.53, "optB88-vdW": 0.45}]}, {"quantity": "the fastest reaction's effective free-energy barrier G at 250 °C and 10 Pa, in eV, such that its rate for a site is (kT/h) exp(−G/kT)", "methods_and_checks": ["Plane-wave PAW DFT on slabs in the DFT code. Learned potentials proposed the structures, r²SCAN+rVV10 converged them, and any other method is a single point on those. Energies have no zero-point terms. The fastest of the searched reactions is taken for each member, by transition-state theory at 250 °C and 10 Pa, so its sort can change along the series. No rate can exceed the gas's collisions with a site. A star marks what is bound to the surface, and an amorphous face is one small patch, whose sites may not be typical. A product can fall back until its by-product leaves, or until a further step uses it up, which is assumed to take a second. An H atom that splits off an arriving molecule on a metal is assumed not to return. This method's transition states missed our check against measurements: r²SCAN+rVV10 put 18 of 19, mostly of small molecules on silicon and metals, lower against the gas than experiments do, and was off by 0.38 eV on average (76% of their mean size, or 3.7 decades in a rate at 250 °C), and rev-vdW-DF2 by 0.30 eV (59%). A second check judged r²SCAN+rVV10's mean errors by pass marks that we fixed beforehand. Its measurements are mostly of small molecules, and its desorptions mostly of weakly bound ones, near 200 K. The 55 free-energy barriers to desorption from metals were 22% off, mostly too high, which passes, but is no better than guessing one value for all (rev-vdW-DF2 was 30% off, mostly too low, and misses). Without Au and Ag r²SCAN+rVV10's error is 32%, which would miss. The 31 on bare oxides and graphite were 18% off, which passes (rev-vdW-DF2 was 29% off, and misses). The 20 prefactors of desorption were 1.5 decades off, mostly too high, which only just passes, but is no better than guessing one value for all. The 16 free-energy barriers to a first reaction on metals were 26% off, mostly too low, which misses (rev-vdW-DF2 was 26% off, mostly too low, and misses). The 14 free-energy barriers to a layer's decomposition on metals were 51% off, mostly too high, which misses, and is no better than guessing one value for all (rev-vdW-DF2 was 50% off, and misses). The worst was four times too high, in a perfect layer that left its fragments no free site, and 3 more layers gave no value. The 10 chances that a precursor reacts at a collision were 4.2 decades off, too high in 8, which misses, and is no better than guessing one value for all (rev-vdW-DF2 was 4.0 decades off, too high in 8, and misses). About half of those references are our estimates from the dose that saturates a face, whereas the calculation is for its best site. The 12 chances that H₂ or CH₄ reacts at a collision with a metal were 1.6 decades off, too high in 12, which passes (rev-vdW-DF2 was 1.0 decades off, too high in 10, and passes). The 43 full layers' densities were 27% off, which misses. On metals the outcome was right for 42 of 43 molecules that react on heating, and 18 of 27 that leave whole, which misses. Another 5 of its slowest cases hadn't ended. No rate was checked for a precursor of Mo, Ru or Hf, on a native oxide, or for any precursor on a layer. These are calculated steps on ideal slabs, and no forecast of whether or where a film grows, even where the methods agree. A rule that we built on such steps called 22 of 50 published cases of selective deposition rightly (44%), where always saying “no selectivity” gets 25."], "members": [{"member": "AcOH [acetic acid]", "note": "OH* + AcOH → OAc* + H₂O. A path with no barrier was found. In r²SCAN+rVV10 that rate is 10^4.5 s⁻¹."}, {"member": "BuPO₃H₂ [butylphosphonic acid]", "note": "OH* + BuPO₃H₂ → O₂P(OH)Bu* + H₂O. In r²SCAN+rVV10 its products lie 0.69 eV above that top, which can matter more to its rate. In r²SCAN+rVV10 that rate is 10^4.3 s⁻¹. Even unreacted, the molecule stays bound for over a second. The search for poses also met a reacted state (BuPO₃H₂ → PC₄H₁₀O₃* + H*) at about -2.7 eV in r²SCAN+rVV10, below the bound molecule and every product on the surface that is given. No path to it is given, so the molecule may be held more firmly than these values and rates suggest."}, {"member": "BuSH [butanethiol]", "note": "OH* + BuSH → SBu* + H₂O. In r²SCAN+rVV10 that rate is 10^4.0 s⁻¹.", "r²SCAN+rVV10": 0.93, "optB88-vdW": 0.93}, {"member": "SiMe₂(NMe₂)₂ [bis(dimethylamino)dimethylsilane]", "note": "O–H* + SiMe₂(NMe₂)₂ → O–SiMe₂(NMe₂)* + HNMe₂. In r²SCAN+rVV10 that rate is 10^4.3 s⁻¹. The face has rearranged under the bound molecule, in that 1 of its Ru–O bonds parted. The binding includes that, and no barrier to it was searched for. In r²SCAN+rVV10 the sizes of the face's moments grow by 4 μB in all under the bound molecule, and the binding includes that change."}, {"member": "SiMe₃(NMe₂) [(dimethylamino)trimethylsilane]", "note": "O–H* + SiMe₃(NMe₂) → O–SiMe₃* + HNMe₂. In r²SCAN+rVV10 that rate is 10^3.7 s⁻¹. The face has rearranged under the bound molecule, in that 1 of its Ru–O bonds parted. The binding includes that, and no barrier to it was searched for. In r²SCAN+rVV10 the sizes of the face's moments grow by 3 μB in all under the bound molecule, and the binding includes that change.", "r²SCAN+rVV10": 0.96, "rev-vdW-DF2": 1.16}, {"member": "aniline", "note": "OH* + aniline → NHPh* + H₂O. The path rises to its products with no saddle. In r²SCAN+rVV10 that rate is 10^0.7 s⁻¹.", "rev-vdW-DF2": 1.18, "optB88-vdW": 1.23}, {"member": "hexyne [3-hexyne]", "note": "hexyne → C₆H₁₀*, with new covalent bonds. One of its bonds parts where no saddle was located, so its saddle is that of another stage. In r²SCAN+rVV10 that rate is 10^0.6 s⁻¹.", "r²SCAN+rVV10": 1.29, "rev-vdW-DF2": 1.29, "optB88-vdW": 1.12}, {"member": "pyridine", "note": "pyridine → C₅H₄N* + H*, by C–H scission. Another path is quicker, but mostly turns back (pyridine → C₅H₄N* + H*, by C–H scission). In r²SCAN+rVV10 that rate is 10^-6.2 s⁻¹. The face has rearranged under the bound molecule, in that 1 of its Ru–O bonds parted. The binding includes that, and no barrier to it was searched for.", "r²SCAN+rVV10": 1.99, "rev-vdW-DF2": 1.94, "optB88-vdW": 1.9}]}, {"quantity": "the fastest reaction's barrier from the bound molecule, in eV", "methods_and_checks": ["Plane-wave PAW DFT on slabs in the DFT code. Learned potentials proposed the structures, r²SCAN+rVV10 converged them, and any other method is a single point on those. Energies have no zero-point terms. The fastest of the searched reactions is taken for each member, by transition-state theory at 250 °C and 10 Pa, so its sort can change along the series. No rate can exceed the gas's collisions with a site. A star marks what is bound to the surface, and an amorphous face is one small patch, whose sites may not be typical. A product can fall back until its by-product leaves, or until a further step uses it up, which is assumed to take a second. An H atom that splits off an arriving molecule on a metal is assumed not to return. This method's transition states missed our check against measurements: r²SCAN+rVV10 put 18 of 19, mostly of small molecules on silicon and metals, lower against the gas than experiments do, and was off by 0.38 eV on average (76% of their mean size, or 3.7 decades in a rate at 250 °C), and rev-vdW-DF2 by 0.30 eV (59%). A second check judged r²SCAN+rVV10's mean errors by pass marks that we fixed beforehand. Its measurements are mostly of small molecules, and its desorptions mostly of weakly bound ones, near 200 K. The 55 free-energy barriers to desorption from metals were 22% off, mostly too high, which passes, but is no better than guessing one value for all (rev-vdW-DF2 was 30% off, mostly too low, and misses). Without Au and Ag r²SCAN+rVV10's error is 32%, which would miss. The 31 on bare oxides and graphite were 18% off, which passes (rev-vdW-DF2 was 29% off, and misses). The 20 prefactors of desorption were 1.5 decades off, mostly too high, which only just passes, but is no better than guessing one value for all. The 16 free-energy barriers to a first reaction on metals were 26% off, mostly too low, which misses (rev-vdW-DF2 was 26% off, mostly too low, and misses). The 14 free-energy barriers to a layer's decomposition on metals were 51% off, mostly too high, which misses, and is no better than guessing one value for all (rev-vdW-DF2 was 50% off, and misses). The worst was four times too high, in a perfect layer that left its fragments no free site, and 3 more layers gave no value. The 10 chances that a precursor reacts at a collision were 4.2 decades off, too high in 8, which misses, and is no better than guessing one value for all (rev-vdW-DF2 was 4.0 decades off, too high in 8, and misses). About half of those references are our estimates from the dose that saturates a face, whereas the calculation is for its best site. The 12 chances that H₂ or CH₄ reacts at a collision with a metal were 1.6 decades off, too high in 12, which passes (rev-vdW-DF2 was 1.0 decades off, too high in 10, and passes). The 43 full layers' densities were 27% off, which misses. On metals the outcome was right for 42 of 43 molecules that react on heating, and 18 of 27 that leave whole, which misses. Another 5 of its slowest cases hadn't ended. No rate was checked for a precursor of Mo, Ru or Hf, on a native oxide, or for any precursor on a layer. These are calculated steps on ideal slabs, and no forecast of whether or where a film grows, even where the methods agree. A rule that we built on such steps called 22 of 50 published cases of selective deposition rightly (44%), where always saying “no selectivity” gets 25."], "members": [{"member": "BuPO₃H₂ [butylphosphonic acid]", "note": "OH* + BuPO₃H₂ → O₂P(OH)Bu* + H₂O. In r²SCAN+rVV10 its products lie 0.69 eV above that top, which can matter more to its rate. The search for poses also met a reacted state (BuPO₃H₂ → PC₄H₁₀O₃* + H*) at about -2.7 eV in r²SCAN+rVV10, below the bound molecule and every product on the surface that is given. No path to it is given, so the molecule may be held more firmly than these values and rates suggest.", "r²SCAN+rVV10": 0.52, "rev-vdW-DF2": 0.58, "optB88-vdW": 0.61}, {"member": "BuSH [butanethiol]", "note": "OH* + BuSH → SBu* + H₂O.", "r²SCAN+rVV10": 0.93, "rev-vdW-DF2": 0.86, "optB88-vdW": 0.92}, {"member": "SiMe₂(NMe₂)₂ [bis(dimethylamino)dimethylsilane]", "note": "O–H* + SiMe₂(NMe₂)₂ → O–SiMe₂(NMe₂)* + HNMe₂. The face has rearranged under the bound molecule, in that 1 of its Ru–O bonds parted. The binding includes that, and no barrier to it was searched for. In r²SCAN+rVV10 the sizes of the face's moments grow by 4 μB in all under the bound molecule, and the binding includes that change.", "r²SCAN+rVV10": 0.9, "rev-vdW-DF2": 0.72, "optB88-vdW": 0.58}, {"member": "SiMe₃(NMe₂) [(dimethylamino)trimethylsilane]", "note": "O–H* + SiMe₃(NMe₂) → O–SiMe₃* + HNMe₂. The face has rearranged under the bound molecule, in that 1 of its Ru–O bonds parted. The binding includes that, and no barrier to it was searched for. In r²SCAN+rVV10 the sizes of the face's moments grow by 3 μB in all under the bound molecule, and the binding includes that change.", "r²SCAN+rVV10": 0.94, "rev-vdW-DF2": 0.86, "optB88-vdW": 0.86}, {"member": "hexyne [3-hexyne]", "note": "hexyne → C₆H₁₀*, with new covalent bonds. One of its bonds parts where no saddle was located, so its saddle is that of another stage.", "r²SCAN+rVV10": 1.16, "rev-vdW-DF2": 0.78, "optB88-vdW": 0.82}, {"member": "pyridine", "note": "pyridine → C₅H₄N* + H*, by C–H scission. Another path is quicker, but mostly turns back (pyridine → C₅H₄N* + H*, by C–H scission). The face has rearranged under the bound molecule, in that 1 of its Ru–O bonds parted. The binding includes that, and no barrier to it was searched for.", "r²SCAN+rVV10": 2.06, "rev-vdW-DF2": 1.9, "optB88-vdW": 1.95}]}]}